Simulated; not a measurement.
{"material": "amorphous Si₀.₆Zn₀.₄O₀.₉₇N₀.₄₂ on GaN", "family": "amorphous insulators on GaN and silicon carbide", "design": {"channel": "GaN", "host": "Si", "guest": "Zn", "share": 0.4, "nitrogen": 0.3}, "what": "one periodic stack of amorphous Si₀.₆Zn₀.₄O₀.₉₇N₀.₄₂ and GaN(0001), with two interfaces", "formula": "Ga120Zn23H18N146O61Si34", "method": "Quenched from the melt with the learned potential PET-MAD, and partly relaxed in r²SCAN with the channel's inner planes held. The barriers use this stack's line-up, HSE06 edges for the channel, and dielectric-dependent PBE0 edges for the vibrating glass. The channel is two mirrored halves, whose backs are capped with hydrogen and face each other across a gap.", "check_against_measurements": {"summary": "Barriers for holes were compared with 18 photoemission values from three groups, mostly of simple oxides on GaN. A change of insulator within one group's values was 0.63 eV off, against 1.03 eV for predicting no change, but among the metal oxides alone it was hardly better than predicting no change. Barriers for electrons failed the same check (1.6 eV off, no better than no change), and oxynitrides, the interface's own dipole and the other properties are unchecked.", "properties": {"barrier for holes": {"bar": "missed, with an error in a change of 0.63 eV, where 0.5 was allowed and predicting no change gives 1.03", "least_change_taken_as_resolved": "0.65 eV"}}, "failed": {"barrier for electrons": "an error in a change of 1.63 eV, against a bar of 0.50 and 1.60 for predicting no change"}}, "known_limit": "Against 12 measured cases on GaN and SiC, ten of this method's conduction edges were within about 0.8 eV, as often high as low. MgO's was about 3 eV too low, and that of an oxide of Al and Ti 1.5 eV too high. So a change in the barrier for electrons between insulators was no better than predicting none.", "caveats": ["By our own rule, a cell is partly crystallised if its cations' strongest Bragg peak is over half a perfect crystal's. Glassy ones have 0.15 to 0.4 of it, and some lie between.", "The hybrid's gaps of these glasses can miss those of real films by about 2 eV either way. Silica's is 9.9 eV against a measured 8.9 (Afanas'ev and Stesmans, 2000), and MgO's barriers on GaN are 2.3 eV for holes and 0.1 for electrons, against a measured 1.2 and 2.8 (Supardan and colleagues, 2019)."], "against_photoemission": "This very pair wasn't compared. In the check's SiO₂ on GaN, the barrier for holes is within 0.1 eV of the median of 2 series of measurements (whose values span 1.2 eV). Nitrogen moves the valence edge, and this design may miss by another amount.", "quench_ps": 13.8, "partly_crystallised": false, "strongest_bragg_peak_of_the_cations": 0.176, "barriers_ev": {"electrons": 2.605, "holes": -0.393}, "r2scan_gap_at_one_k_point_ev": 0.554, "largest_force_left_ev_angstrom": 0.389, "structure_from_learned_potential": {"lattice_angstrom": [[9.567, 5.524, 0.0], [-9.567, 5.524, 0.0], [0.0, 0.0, 47.957]], "sites_fractional": [["Ga", 0.9991, 0.5048, 0.5829], ["Ga", 0.1794, 0.8384, 0.5858], ["Ga", 0.0053, 0.0117, 0.5839], ["Ga", 0.1739, 0.343, 0.5828], ["Ga", 0.337, 0.669, 0.583], ["Ga", 0.3344, 0.1711, 0.5859], ["Ga", 0.5003, 0.503, 0.5865], ["Ga", 0.6673, 0.8449, 0.5839], ["Ga", 0.5047, 0.0099, 0.5851], ["Ga", 0.6635, 0.3432, 0.5836], ["Ga", 0.8364, 0.6836, 0.5869], ["Ga", 0.8333, 0.1777, 0.5851], ["N", 0.168, 0.6679, 0.5709], ["N", 0.3375, 0.0065, 0.5714], ["N", 0.169, 0.1734, 0.5713], ["N", 0.3397, 0.5058, 0.5702], ["N", 0.5027, 0.8404, 0.5707], ["N", 0.4957, 0.3392, 0.5703], ["N", 0.6669, 0.675, 0.5738], ["N", 0.8347, 0.0084, 0.5721], ["N", 0.6679, 0.177, 0.5712], ["N", 0.8343, 0.5139, 0.5725], ["N", 0.0079, 0.8419, 0.5738], ["N", 0.0024, 0.3384, 0.5716], ["Ga", 0.167, 0.6671, 0.5304], ["Ga", 0.3342, 0.0012, 0.531], ["Ga", 0.168, 0.1676, 0.5306], ["Ga", 0.3349, 0.5008, 0.5301], ["Ga", 0.5003, 0.8344, 0.5303], ["Ga", 0.4985, 0.3337, 0.5305], ["Ga", 0.666, 0.6666, 0.5313], ["Ga", 0.8335, 0.0012, 0.5307], ["Ga", 0.6661, 0.1675, 0.5307], ["Ga", 0.8329, 0.5019, 0.531], ["Ga", 0.0015, 0.8339, 0.5315], ["Ga", 0.0001, 0.3335, 0.5305], ["N", 0.0, 0.5, 0.5176], ["N", 0.1667, 0.8333, 0.5176], ["N", 0.0, 0.0, 0.5176], ["N", 0.1667, 0.3333, 0.5176], ["N", 0.3333, 0.6667, 0.5176], ["N", 0.3333, 0.1667, 0.5176], ["N", 0.5, 0.5, 0.5176], ["N", 0.6667, 0.8333, 0.5176], ["N", 0.5, 0.0, 0.5176], ["N", 0.6667, 0.3333, 0.5176], ["N", 0.8333, 0.6667, 0.5176], ["N", 0.8333, 0.1667, 0.5176], ["Ga", 0.0, 0.5, 0.4767], ["Ga", 0.1667, 0.8333, 0.4767], ["Ga", 0.0, 0.0, 0.4767], ["Ga", 0.1667, 0.3333, 0.4767], ["Ga", 0.3333, 0.6667, 0.4767], ["Ga", 0.3333, 0.1667, 0.4767], ["Ga", 0.5, 0.5, 0.4767], ["Ga", 0.6667, 0.8333, 0.4767], ["Ga", 0.5, 0.0, 0.4767], ["Ga", 0.6667, 0.3333, 0.4767], ["Ga", 0.8333, 0.6667, 0.4767], ["Ga", 0.8333, 0.1667, 0.4767], ["N", 0.1667, 0.6667, 0.4634], ["N", 0.3333, 1.0, 0.4634], ["N", 0.1667, 0.1667, 0.4634], ["N", 0.3333, 0.5, 0.4634], ["N", 0.5, 0.8333, 0.4634], ["N", 0.5, 0.3333, 0.4634], ["N", 0.6667, 0.6667, 0.4634], ["N", 0.8333, 1.0, 0.4634], ["N", 0.6667, 0.1667, 0.4634], ["N", 0.8333, 0.5, 0.4634], ["N", 0.0, 0.8333, 0.4634], ["N", 1.0, 0.3333, 0.4634], ["Ga", 0.1667, 0.6667, 0.4226], ["Ga", 0.3333, 1.0, 0.4226], ["Ga", 0.1667, 0.1667, 0.4226], ["Ga", 0.3333, 0.5, 0.4226], ["Ga", 0.5, 0.8333, 0.4226], ["Ga", 0.5, 0.3333, 0.4226], ["Ga", 0.6667, 0.6667, 0.4226], ["Ga", 0.8333, 1.0, 0.4226], ["Ga", 0.6667, 0.1667, 0.4226], ["Ga", 0.8333, 0.5, 0.4226], ["Ga", 0.0, 0.8333, 0.4226], ["Ga", 1.0, 0.3333, 0.4226], ["N", 0.0, 0.5, 0.4092], ["N", 0.1667, 0.8333, 0.4092], ["N", 0.0, 0.0, 0.4092], ["N", 0.1667, 0.3333, 0.4092], ["N", 0.3333, 0.6667, 0.4092], ["N", 0.3333, 0.1667, 0.4092], ["N", 0.5, 0.5, 0.4092], ["N", 0.6667, 0.8333, 0.4092], ["N", 0.5, 0.0, 0.4092], ["N", 0.6667, 0.3333, 0.4092], ["N", 0.8333, 0.6667, 0.4092], ["N", 0.8333, 0.1667, 0.4092], ["Ga", 0.0, 0.5, 0.3684], ["Ga", 0.1667, 0.8333, 0.3684], ["Ga", 0.0, 0.0, 0.3684], ["Ga", 0.1667, 0.3333, 0.3684], ["Ga", 0.3333, 0.6667, 0.3684], ["Ga", 0.3333, 0.1667, 0.3684], ["Ga", 0.5, 0.5, 0.3684], ["Ga", 0.6667, 0.8333, 0.3684], ["Ga", 0.5, 0.0, 0.3684], ["Ga", 0.6667, 0.3333, 0.3684], ["Ga", 0.8333, 0.6667, 0.3684], ["Ga", 0.8333, 0.1667, 0.3684], ["N", 0.1667, 0.6667, 0.3551], ["N", 0.3333, 1.0, 0.3551], ["N", 0.1667, 0.1667, 0.3551], ["N", 0.3333, 0.5, 0.3551], ["N", 0.5, 0.8333, 0.3551], ["N", 0.5, 0.3333, 0.3551], ["N", 0.6667, 0.6667, 0.3551], ["N", 0.8333, 1.0, 0.3551], ["N", 0.6667, 0.1667, 0.3551], ["N", 0.8333, 0.5, 0.3551], ["N", 0.0, 0.8333, 0.3551], ["N", 1.0, 0.3333, 0.3551], ["H", 0.3333, 1.0, 0.3338], ["H", 0.1667, 0.1667, 0.3338], ["H", 0.3333, 0.5, 0.3338], ["H", 0.5, 0.8333, 0.3338], ["H", 0.6667, 0.6667, 0.3338], ["H", 0.6667, 0.1667, 0.3338], ["H", 0.8333, 0.5, 0.3338], ["H", 0.0, 0.8333, 0.3338], ["H", 1.0, 0.3333, 0.3338], ["Ga", 0.9959, 0.4915, 0.9987], ["Ga", 0.1628, 0.8263, 0.9987], ["Ga", 0.9926, 0.9881, 0.9998], ["Ga", 0.1648, 0.3306, 0.0001], ["Ga", 0.3269, 0.6553, 0.0019], ["Ga", 0.3393, 0.1681, 1.0], ["Ga", 0.4958, 0.4959, 1.0], ["Ga", 0.6623, 0.8278, 0.0009], ["Ga", 0.497, 0.9921, 0.0019], ["Ga", 0.67, 0.3342, 0.9999], ["Ga", 0.8318, 0.6567, 0.0045], ["Ga", 0.8366, 0.1649, 0.0017], ["N", 0.1615, 0.6612, 0.0128], ["N", 0.3301, 0.9962, 0.0125], ["N", 0.1638, 0.1578, 0.0105], ["N", 0.3318, 0.4933, 0.0152], ["N", 0.4966, 0.8262, 0.0146], ["N", 0.5034, 0.3321, 0.0135], ["N", 0.6645, 0.6622, 0.0129], ["N", 0.8309, 0.9923, 0.013], ["N", 0.6644, 0.1631, 0.0118], ["N", 0.8324, 0.4896, 0.0153], ["N", 0.9998, 0.8302, 0.0139], ["N", 0.0008, 0.3315, 0.0151], ["Ga", 0.1653, 0.6656, 0.0539], ["Ga", 0.3323, 0.9993, 0.054], ["Ga", 0.1664, 0.1661, 0.0536], ["Ga", 0.3332, 0.4991, 0.0549], ["Ga", 0.4994, 0.8321, 0.0549], ["Ga", 0.501, 0.3337, 0.0544], ["Ga", 0.6655, 0.6659, 0.0544], ["Ga", 0.8333, 0.999, 0.0544], ["Ga", 0.6667, 0.167, 0.054], ["Ga", 0.8337, 0.4975, 0.0552], ["Ga", 0.0012, 0.834, 0.0547], ["Ga", 0.001, 0.3344, 0.0547], ["N", 0.0, 0.5, 0.0675], ["N", 0.1667, 0.8333, 0.0675], ["N", 0.0, 0.0, 0.0675], ["N", 0.1667, 0.3333, 0.0675], ["N", 0.3333, 0.6667, 0.0675], ["N", 0.3333, 0.1667, 0.0675], ["N", 0.5, 0.5, 0.0675], ["N", 0.6667, 0.8333, 0.0675], ["N", 0.5, 0.0, 0.0675], ["N", 0.6667, 0.3333, 0.0675], ["N", 0.8333, 0.6667, 0.0675], ["N", 0.8333, 0.1667, 0.0675], ["Ga", 0.0, 0.5, 0.1083], ["Ga", 0.1667, 0.8333, 0.1083], ["Ga", 0.0, 0.0, 0.1083], ["Ga", 0.1667, 0.3333, 0.1083], ["Ga", 0.3333, 0.6667, 0.1083], ["Ga", 0.3333, 0.1667, 0.1083], ["Ga", 0.5, 0.5, 0.1083], ["Ga", 0.6667, 0.8333, 0.1083], ["Ga", 0.5, 0.0, 0.1083], ["Ga", 0.6667, 0.3333, 0.1083], ["Ga", 0.8333, 0.6667, 0.1083], ["Ga", 0.8333, 0.1667, 0.1083], ["N", 0.1667, 0.6667, 0.1217], ["N", 0.3333, 1.0, 0.1217], ["N", 0.1667, 0.1667, 0.1217], ["N", 0.3333, 0.5, 0.1217], ["N", 0.5, 0.8333, 0.1217], ["N", 0.5, 0.3333, 0.1217], ["N", 0.6667, 0.6667, 0.1217], ["N", 0.8333, 1.0, 0.1217], ["N", 0.6667, 0.1667, 0.1217], ["N", 0.8333, 0.5, 0.1217], ["N", 0.0, 0.8333, 0.1217], ["N", 1.0, 0.3333, 0.1217], ["Ga", 0.1667, 0.6667, 0.1625], ["Ga", 0.3333, 1.0, 0.1625], ["Ga", 0.1667, 0.1667, 0.1625], ["Ga", 0.3333, 0.5, 0.1625], ["Ga", 0.5, 0.8333, 0.1625], ["Ga", 0.5, 0.3333, 0.1625], ["Ga", 0.6667, 0.6667, 0.1625], ["Ga", 0.8333, 1.0, 0.1625], ["Ga", 0.6667, 0.1667, 0.1625], ["Ga", 0.8333, 0.5, 0.1625], ["Ga", 0.0, 0.8333, 0.1625], ["Ga", 1.0, 0.3333, 0.1625], ["N", 0.0, 0.5, 0.1758], ["N", 0.1667, 0.8333, 0.1758], ["N", 0.0, 0.0, 0.1758], ["N", 0.1667, 0.3333, 0.1758], ["N", 0.3333, 0.6667, 0.1758], ["N", 0.3333, 0.1667, 0.1758], ["N", 0.5, 0.5, 0.1758], ["N", 0.6667, 0.8333, 0.1758], ["N", 0.5, 0.0, 0.1758], ["N", 0.6667, 0.3333, 0.1758], ["N", 0.8333, 0.6667, 0.1758], ["N", 0.8333, 0.1667, 0.1758], ["Ga", 0.0, 0.5, 0.2166], ["Ga", 0.1667, 0.8333, 0.2166], ["Ga", 0.0, 0.0, 0.2166], ["Ga", 0.1667, 0.3333, 0.2166], ["Ga", 0.3333, 0.6667, 0.2166], ["Ga", 0.3333, 0.1667, 0.2166], ["Ga", 0.5, 0.5, 0.2166], ["Ga", 0.6667, 0.8333, 0.2166], ["Ga", 0.5, 0.0, 0.2166], ["Ga", 0.6667, 0.3333, 0.2166], ["Ga", 0.8333, 0.6667, 0.2166], ["Ga", 0.8333, 0.1667, 0.2166], ["N", 0.1667, 0.6667, 0.23], ["N", 0.3333, 1.0, 0.23], ["N", 0.1667, 0.1667, 0.23], ["N", 0.3333, 0.5, 0.23], ["N", 0.5, 0.8333, 0.23], ["N", 0.5, 0.3333, 0.23], ["N", 0.6667, 0.6667, 0.23], ["N", 0.8333, 1.0, 0.23], ["N", 0.6667, 0.1667, 0.23], ["N", 0.8333, 0.5, 0.23], ["N", 0.0, 0.8333, 0.23], ["N", 1.0, 0.3333, 0.23], ["H", 0.3333, 1.0, 0.2512], ["H", 0.1667, 0.1667, 0.2512], ["H", 0.3333, 0.5, 0.2512], ["H", 0.5, 0.8333, 0.2512], ["H", 0.6667, 0.6667, 0.2512], ["H", 0.6667, 0.1667, 0.2512], ["H", 0.8333, 0.5, 0.2512], ["H", 0.0, 0.8333, 0.2512], ["H", 1.0, 0.3333, 0.2512], ["O", 0.8007, 0.2238, 0.8692], ["O", 0.9502, 0.5756, 0.8633], ["N", 0.3447, 0.1759, 0.7368], ["Si", 0.8689, 0.971, 0.8228], ["Si", 0.6864, 0.3978, 0.6808], ["O", 0.4357, 0.7185, 0.8685], ["Zn", 0.4627, 0.7217, 0.6889], ["O", 0.2978, 0.5177, 0.6704], ["O", 0.8984, 0.9424, 0.6719], ["Zn", 0.2572, 0.0171, 0.6464], ["O", 0.3758, 0.8141, 0.6685], ["O", 0.9739, 0.4902, 0.6221], ["O", 0.1124, 0.4229, 0.7148], ["O", 0.6336, 0.3658, 0.7693], ["O", 0.7858, 0.652, 0.8393], ["O", 0.5316, 0.7292, 0.7829], ["O", 0.151, 0.6616, 0.9015], ["Si", 0.3727, 0.8226, 0.6337], ["Si", 0.1746, 0.1359, 0.7438], ["Zn", 0.2413, 0.5674, 0.8798], ["Si", 0.2358, 0.3056, 0.7963], ["Zn", 0.6652, 0.6099, 0.6508], ["O", 0.4161, 0.1417, 0.8104], ["O", 0.4592, 0.8105, 0.9192], ["O", 0.3674, 0.3886, 0.7755], ["O", 0.7589, 0.232, 0.7852], ["Si", 0.8625, 0.9051, 0.6404], ["N", 0.1515, 0.1447, 0.7795], ["Zn", 0.5316, 0.8518, 0.8348], ["Si", 0.4777, 0.8092, 0.952], ["Zn", 0.1647, 0.6488, 0.9427], ["Zn", 0.3212, 0.9924, 0.9491], ["O", 0.439, 0.2668, 0.861], ["Zn", 0.5341, 0.5424, 0.9063], ["N", 0.4803, 0.4886, 0.6291], ["Zn", 0.769, 0.8345, 0.9319], ["Zn", 0.0175, 0.6897, 0.7853], ["O", 0.7205, 0.9172, 0.6306], ["Zn", 0.4281, 0.562, 0.7576], ["Zn", 0.0513, 0.2084, 0.6438], ["Zn", 0.9355, 0.959, 0.7116], ["O", 0.8728, 0.6337, 0.9687], ["O", 0.4047, 0.186, 0.961], ["Si", 0.3234, 0.4855, 0.9484], ["Zn", 0.438, 0.2014, 0.7744], ["Si", 0.6734, 0.6484, 0.7064], ["O", 0.2735, 0.2713, 0.8271], ["Si", 0.2389, 0.7994, 0.6885], ["N", 0.518, 0.9763, 0.624], ["O", 0.9332, 0.8865, 0.9541], ["O", 0.6536, 0.9731, 0.8872], ["N", 0.3395, 0.6481, 0.9617], ["Si", 0.5115, 0.3476, 0.9472], ["O", 0.1283, 0.6226, 0.6798], ["O", 0.7857, 0.0241, 0.7611], ["Si", 0.4512, 0.8895, 0.734], ["Si", 0.9226, 0.326, 0.8915], ["O", 0.8283, 0.7524, 0.6264], ["O", 0.9981, 0.0336, 0.6232], ["O", 0.4626, 0.942, 0.9636], ["Si", 0.0963, 0.9802, 0.8676], ["Zn", 0.0884, 0.4796, 0.7771], ["O", 0.5445, 0.539, 0.727], ["O", 0.0713, 0.9541, 0.7465], ["O", 0.6357, 0.3763, 0.6196], ["O", 0.7098, 0.8642, 0.833], ["N", 0.1501, 0.8232, 0.9577], ["O", 0.6144, 0.7026, 0.6799], ["N", 0.9048, 0.132, 0.8128], ["Si", 0.7712, 0.3859, 0.7871], ["Si", 0.4863, 0.328, 0.6353], ["O", 0.354, 0.7832, 0.8145], ["O", 0.6658, 0.2886, 0.7061], ["O", 0.0458, 0.8311, 0.8837], ["O", 0.6717, 0.0796, 0.6722], ["O", 0.1386, 0.1, 0.8906], ["Si", 0.0028, 0.2604, 0.7263], ["O", 0.842, 0.3915, 0.9111], ["O", 0.6908, 0.43, 0.8722], ["Si", 0.8964, 0.3483, 0.6427], ["N", 0.2242, 0.8297, 0.624], ["O", 0.9125, 0.9001, 0.7966], ["N", 0.0735, 0.1593, 0.72], ["O", 0.1564, 0.3914, 0.8037], ["N", 0.981, 0.4639, 0.958], ["Zn", 0.1163, 0.2529, 0.891], ["O", 0.3334, 0.5007, 0.9146], ["Si", 0.6923, 0.1536, 0.7033], ["N", 0.1664, 0.3591, 0.9615], ["O", 0.2045, 0.3737, 0.6216], ["Zn", 0.6805, 0.8334, 0.7555], ["Si", 0.6384, 0.0973, 0.8716], ["Zn", 0.0183, 0.2973, 0.8347], ["Si", 0.5522, 0.2998, 0.8848], ["Si", 0.8526, 0.4833, 0.9391], ["O", 0.2787, 0.62, 0.7668], ["O", 0.1351, 0.8744, 0.7923], ["N", 0.5133, 0.3631, 0.9132], ["N", 0.3431, 0.1813, 0.6249], ["O", 0.7761, 0.7836, 0.7258], ["N", 0.9164, 0.6453, 0.9211], ["N", 0.9819, 0.2602, 0.9161], ["O", 0.5701, 0.0429, 0.7228], ["Zn", 0.2832, 0.0128, 0.7142], ["Si", 0.0008, 0.3107, 0.9491], ["O", 0.7985, 0.3828, 0.6616], ["N", 0.2933, 0.8366, 0.721], ["N", 0.2243, 0.009, 0.8458], ["O", 0.9852, 0.2789, 0.7598], ["O", 0.7625, 0.4155, 0.8208], ["Zn", 0.3078, 0.9298, 0.8219], ["Si", 0.852, 0.1572, 0.7809], ["Zn", 0.5225, 0.3597, 0.7351], ["N", 0.7387, 0.5645, 0.6869], ["N", 0.8141, 0.1933, 0.6244], ["N", 0.6568, 0.74, 0.8997], ["O", 0.5059, 0.78, 0.7267], ["Si", 0.6785, 0.0449, 0.6393], ["Si", 0.3965, 0.7547, 0.7837], ["Si", 0.1361, 0.4728, 0.6826], ["O", 0.5497, 0.0299, 0.8442], ["O", 0.6791, 0.3826, 0.9578], ["Si", 0.3372, 0.5139, 0.6362], ["O", 0.4453, 0.9036, 0.7676], ["O", 0.8777, 0.1758, 0.9653], ["O", 0.5629, 0.1608, 0.892], ["N", 0.0735, 0.3915, 0.8696], ["Si", 0.9774, 0.7655, 0.9483], ["O", 0.5252, 0.3212, 0.6679], ["Si", 0.0644, 0.9654, 0.7817], ["Si", 0.5487, 0.808, 0.8925], ["Zn", 0.7507, 0.762, 0.8631], ["O", 0.953, 0.9627, 0.8512], ["Si", 0.0166, 0.6753, 0.8907], ["N", 0.4626, 0.4629, 0.9611], ["Si", 0.3392, 0.1732, 0.8362], ["Zn", 0.0767, 0.6662, 0.6414], ["N", 0.1888, 0.9139, 0.6792], ["N", 0.3608, 0.6678, 0.6226], ["Si", 0.7956, 0.5183, 0.8473], ["N", 0.0204, 0.344, 0.6623], ["O", 0.8502, 0.203, 0.712], ["O", 0.631, 0.8304, 0.9616], ["N", 0.9326, 0.51, 0.7761]]}, "structure_after_r2scan": {"lattice_angstrom": [[9.567, 5.524, 0.0], [-9.567, 5.524, 0.0], [0.0, 0.0, 47.957]], "sites_fractional": [["Ga", 0.0006, 0.502, 0.5834], ["Ga", 0.1786, 0.8345, 0.5856], ["Ga", 0.0057, 0.0082, 0.584], ["Ga", 0.1723, 0.3387, 0.5847], ["Ga", 0.3379, 0.6652, 0.5835], ["Ga", 0.3346, 0.1688, 0.5859], ["Ga", 0.4992, 0.4994, 0.5873], ["Ga", 0.6674, 0.8431, 0.5849], ["Ga", 0.5036, 0.0066, 0.5852], ["Ga", 0.6634, 0.3399, 0.5838], ["Ga", 0.8355, 0.6789, 0.5871], ["Ga", 0.8346, 0.1754, 0.5854], ["N", 0.1688, 0.6645, 0.5708], ["N", 0.337, 0.0036, 0.5712], ["N", 0.1691, 0.1716, 0.5713], ["N", 0.3392, 0.5019, 0.5705], ["N", 0.5028, 0.8378, 0.5708], ["N", 0.4967, 0.3378, 0.5703], ["N", 0.6667, 0.6726, 0.5742], ["N", 0.8346, 0.0061, 0.5719], ["N", 0.6675, 0.174, 0.5712], ["N", 0.835, 0.5105, 0.5726], ["N", 0.0066, 0.837, 0.5734], ["N", 0.0027, 0.336, 0.5716], ["Ga", 0.1672, 0.6666, 0.5307], ["Ga", 0.3342, 0.001, 0.5311], ["Ga", 0.168, 0.168, 0.531], ["Ga", 0.3346, 0.5, 0.5307], ["Ga", 0.5004, 0.8341, 0.5306], ["Ga", 0.4986, 0.3338, 0.5308], ["Ga", 0.6658, 0.6665, 0.5318], ["Ga", 0.8333, 0.0011, 0.531], ["Ga", 0.6661, 0.1673, 0.5309], ["Ga", 0.8332, 0.5017, 0.5313], ["Ga", 0.0012, 0.8333, 0.5317], ["Ga", 0.0006, 0.3333, 0.531], ["N", 0.0, 0.5, 0.5176], ["N", 0.1667, 0.8333, 0.5176], ["N", 0.0, 0.0, 0.5176], ["N", 0.1667, 0.3333, 0.5176], ["N", 0.3333, 0.6667, 0.5176], ["N", 0.3333, 0.1667, 0.5176], ["N", 0.5, 0.5, 0.5176], ["N", 0.6667, 0.8333, 0.5176], ["N", 0.5, 0.0, 0.5176], ["N", 0.6667, 0.3333, 0.5176], ["N", 0.8333, 0.6667, 0.5176], ["N", 0.8333, 0.1667, 0.5176], ["Ga", 0.0, 0.5, 0.4767], ["Ga", 0.1667, 0.8333, 0.4767], ["Ga", 0.0, 0.0, 0.4767], ["Ga", 0.1667, 0.3333, 0.4767], ["Ga", 0.3333, 0.6667, 0.4767], ["Ga", 0.3333, 0.1667, 0.4767], ["Ga", 0.5, 0.5, 0.4767], ["Ga", 0.6667, 0.8333, 0.4767], ["Ga", 0.5, 0.0, 0.4767], ["Ga", 0.6667, 0.3333, 0.4767], ["Ga", 0.8333, 0.6667, 0.4767], ["Ga", 0.8333, 0.1667, 0.4767], ["N", 0.1667, 0.6667, 0.4634], ["N", 0.3333, 1.0, 0.4634], ["N", 0.1667, 0.1667, 0.4634], ["N", 0.3333, 0.5, 0.4634], ["N", 0.5, 0.8333, 0.4634], ["N", 0.5, 0.3333, 0.4634], ["N", 0.6667, 0.6667, 0.4634], ["N", 0.8333, 1.0, 0.4634], ["N", 0.6667, 0.1667, 0.4634], ["N", 0.8333, 0.5, 0.4634], ["N", 0.0, 0.8333, 0.4634], ["N", 1.0, 0.3333, 0.4634], ["Ga", 0.1667, 0.6667, 0.4226], ["Ga", 0.3333, 1.0, 0.4226], ["Ga", 0.1667, 0.1667, 0.4226], ["Ga", 0.3333, 0.5, 0.4226], ["Ga", 0.5, 0.8333, 0.4226], ["Ga", 0.5, 0.3333, 0.4226], ["Ga", 0.6667, 0.6667, 0.4226], ["Ga", 0.8333, 1.0, 0.4226], ["Ga", 0.6667, 0.1667, 0.4226], ["Ga", 0.8333, 0.5, 0.4226], ["Ga", 0.0, 0.8333, 0.4226], ["Ga", 1.0, 0.3333, 0.4226], ["N", 0.0, 0.5, 0.4092], ["N", 0.1667, 0.8333, 0.4092], ["N", 0.0, 0.0, 0.4092], ["N", 0.1667, 0.3333, 0.4092], ["N", 0.3333, 0.6667, 0.4092], ["N", 0.3333, 0.1667, 0.4092], ["N", 0.5, 0.5, 0.4092], ["N", 0.6667, 0.8333, 0.4092], ["N", 0.5, 0.0, 0.4092], ["N", 0.6667, 0.3333, 0.4092], ["N", 0.8333, 0.6667, 0.4092], ["N", 0.8333, 0.1667, 0.4092], ["Ga", 0.0, 0.5, 0.3684], ["Ga", 0.1667, 0.8333, 0.3684], ["Ga", 0.0, 0.0, 0.3684], ["Ga", 0.1667, 0.3333, 0.3684], ["Ga", 0.3333, 0.6667, 0.3684], ["Ga", 0.3333, 0.1667, 0.3684], ["Ga", 0.5, 0.5, 0.3684], ["Ga", 0.6667, 0.8333, 0.3684], ["Ga", 0.5, 0.0, 0.3684], ["Ga", 0.6667, 0.3333, 0.3684], ["Ga", 0.8333, 0.6667, 0.3684], ["Ga", 0.8333, 0.1667, 0.3684], ["N", 0.1667, 0.6667, 0.3551], ["N", 0.3333, 1.0, 0.3551], ["N", 0.1667, 0.1667, 0.3551], ["N", 0.3333, 0.5, 0.3551], ["N", 0.5, 0.8333, 0.3551], ["N", 0.5, 0.3333, 0.3551], ["N", 0.6667, 0.6667, 0.3551], ["N", 0.8333, 1.0, 0.3551], ["N", 0.6667, 0.1667, 0.3551], ["N", 0.8333, 0.5, 0.3551], ["N", 0.0, 0.8333, 0.3551], ["N", 1.0, 0.3333, 0.3551], ["H", 0.3333, 1.0, 0.3338], ["H", 0.1667, 0.1667, 0.3338], ["H", 0.3333, 0.5, 0.3338], ["H", 0.5, 0.8333, 0.3338], ["H", 0.6667, 0.6667, 0.3338], ["H", 0.6667, 0.1667, 0.3338], ["H", 0.8333, 0.5, 0.3338], ["H", 0.0, 0.8333, 0.3338], ["H", 1.0, 0.3333, 0.3338], ["Ga", 0.9963, 0.4927, 0.9983], ["Ga", 0.1638, 0.828, 0.9985], ["Ga", 0.9915, 0.987, 0.9979], ["Ga", 0.1649, 0.3314, 0.0001], ["Ga", 0.3275, 0.6554, 0.0013], ["Ga", 0.3401, 0.1686, 0.9994], ["Ga", 0.4958, 0.4954, 0.9995], ["Ga", 0.6626, 0.8287, 0.0005], ["Ga", 0.4974, 0.9926, 0.0015], ["Ga", 0.6704, 0.3355, 0.9989], ["Ga", 0.8327, 0.658, 0.0041], ["Ga", 0.8373, 0.1659, 0.0012], ["N", 0.1627, 0.6623, 0.0127], ["N", 0.3313, 0.9973, 0.0126], ["N", 0.164, 0.1575, 0.0103], ["N", 0.3329, 0.4942, 0.0151], ["N", 0.4968, 0.8266, 0.0145], ["N", 0.5039, 0.3324, 0.0134], ["N", 0.6649, 0.6628, 0.0128], ["N", 0.8317, 0.9931, 0.0128], ["N", 0.6649, 0.1641, 0.0117], ["N", 0.8324, 0.4904, 0.0151], ["N", 0.0003, 0.8313, 0.0139], ["N", 0.001, 0.3325, 0.0151], ["Ga", 0.1654, 0.6657, 0.0536], ["Ga", 0.3324, 0.9995, 0.0537], ["Ga", 0.166, 0.1654, 0.053], ["Ga", 0.3333, 0.4993, 0.0547], ["Ga", 0.4993, 0.8321, 0.0547], ["Ga", 0.5011, 0.3337, 0.054], ["Ga", 0.6654, 0.6659, 0.0541], ["Ga", 0.8337, 0.9991, 0.0539], ["Ga", 0.6667, 0.1673, 0.0536], ["Ga", 0.8336, 0.4975, 0.0549], ["Ga", 0.0013, 0.8344, 0.0543], ["Ga", 0.0009, 0.3346, 0.0545], ["N", 0.0, 0.5, 0.0675], ["N", 0.1667, 0.8333, 0.0675], ["N", 0.0, 0.0, 0.0675], ["N", 0.1667, 0.3333, 0.0675], ["N", 0.3333, 0.6667, 0.0675], ["N", 0.3333, 0.1667, 0.0675], ["N", 0.5, 0.5, 0.0675], ["N", 0.6667, 0.8333, 0.0675], ["N", 0.5, 0.0, 0.0675], ["N", 0.6667, 0.3333, 0.0675], ["N", 0.8333, 0.6667, 0.0675], ["N", 0.8333, 0.1667, 0.0675], ["Ga", 0.0, 0.5, 0.1083], ["Ga", 0.1667, 0.8333, 0.1083], ["Ga", 0.0, 0.0, 0.1083], ["Ga", 0.1667, 0.3333, 0.1083], ["Ga", 0.3333, 0.6667, 0.1083], ["Ga", 0.3333, 0.1667, 0.1083], ["Ga", 0.5, 0.5, 0.1083], ["Ga", 0.6667, 0.8333, 0.1083], ["Ga", 0.5, 0.0, 0.1083], ["Ga", 0.6667, 0.3333, 0.1083], ["Ga", 0.8333, 0.6667, 0.1083], ["Ga", 0.8333, 0.1667, 0.1083], ["N", 0.1667, 0.6667, 0.1217], ["N", 0.3333, 1.0, 0.1217], ["N", 0.1667, 0.1667, 0.1217], ["N", 0.3333, 0.5, 0.1217], ["N", 0.5, 0.8333, 0.1217], ["N", 0.5, 0.3333, 0.1217], ["N", 0.6667, 0.6667, 0.1217], ["N", 0.8333, 1.0, 0.1217], ["N", 0.6667, 0.1667, 0.1217], ["N", 0.8333, 0.5, 0.1217], ["N", 0.0, 0.8333, 0.1217], ["N", 1.0, 0.3333, 0.1217], ["Ga", 0.1667, 0.6667, 0.1625], ["Ga", 0.3333, 1.0, 0.1625], ["Ga", 0.1667, 0.1667, 0.1625], ["Ga", 0.3333, 0.5, 0.1625], ["Ga", 0.5, 0.8333, 0.1625], ["Ga", 0.5, 0.3333, 0.1625], ["Ga", 0.6667, 0.6667, 0.1625], ["Ga", 0.8333, 1.0, 0.1625], ["Ga", 0.6667, 0.1667, 0.1625], ["Ga", 0.8333, 0.5, 0.1625], ["Ga", 0.0, 0.8333, 0.1625], ["Ga", 1.0, 0.3333, 0.1625], ["N", 0.0, 0.5, 0.1758], ["N", 0.1667, 0.8333, 0.1758], ["N", 0.0, 0.0, 0.1758], ["N", 0.1667, 0.3333, 0.1758], ["N", 0.3333, 0.6667, 0.1758], ["N", 0.3333, 0.1667, 0.1758], ["N", 0.5, 0.5, 0.1758], ["N", 0.6667, 0.8333, 0.1758], ["N", 0.5, 0.0, 0.1758], ["N", 0.6667, 0.3333, 0.1758], ["N", 0.8333, 0.6667, 0.1758], ["N", 0.8333, 0.1667, 0.1758], ["Ga", 0.0, 0.5, 0.2166], ["Ga", 0.1667, 0.8333, 0.2166], ["Ga", 0.0, 0.0, 0.2166], ["Ga", 0.1667, 0.3333, 0.2166], ["Ga", 0.3333, 0.6667, 0.2166], ["Ga", 0.3333, 0.1667, 0.2166], ["Ga", 0.5, 0.5, 0.2166], ["Ga", 0.6667, 0.8333, 0.2166], ["Ga", 0.5, 0.0, 0.2166], ["Ga", 0.6667, 0.3333, 0.2166], ["Ga", 0.8333, 0.6667, 0.2166], ["Ga", 0.8333, 0.1667, 0.2166], ["N", 0.1667, 0.6667, 0.23], ["N", 0.3333, 1.0, 0.23], ["N", 0.1667, 0.1667, 0.23], ["N", 0.3333, 0.5, 0.23], ["N", 0.5, 0.8333, 0.23], ["N", 0.5, 0.3333, 0.23], ["N", 0.6667, 0.6667, 0.23], ["N", 0.8333, 1.0, 0.23], ["N", 0.6667, 0.1667, 0.23], ["N", 0.8333, 0.5, 0.23], ["N", 0.0, 0.8333, 0.23], ["N", 1.0, 0.3333, 0.23], ["H", 0.3333, 1.0, 0.2512], ["H", 0.1667, 0.1667, 0.2512], ["H", 0.3333, 0.5, 0.2512], ["H", 0.5, 0.8333, 0.2512], ["H", 0.6667, 0.6667, 0.2512], ["H", 0.6667, 0.1667, 0.2512], ["H", 0.8333, 0.5, 0.2512], ["H", 0.0, 0.8333, 0.2512], ["H", 1.0, 0.3333, 0.2512], ["O", 0.8102, 0.2284, 0.87], ["O", 0.9508, 0.5908, 0.8629], ["N", 0.3432, 0.1615, 0.7372], ["Si", 0.8683, 0.9738, 0.8243], ["Si", 0.6865, 0.3884, 0.6817], ["O", 0.4381, 0.7263, 0.8682], ["Zn", 0.4596, 0.7142, 0.6879], ["O", 0.2962, 0.5159, 0.6709], ["O", 0.9015, 0.9614, 0.6708], ["Zn", 0.2497, 0.0086, 0.645], ["O", 0.3708, 0.8093, 0.6686], ["O", 0.9801, 0.4878, 0.6225], ["O", 0.1135, 0.4177, 0.7155], ["O", 0.6222, 0.3474, 0.7704], ["O", 0.7707, 0.6448, 0.8385], ["O", 0.5177, 0.7297, 0.7832], ["O", 0.1541, 0.6733, 0.9009], ["Si", 0.3704, 0.8176, 0.6338], ["Si", 0.1755, 0.1265, 0.7441], ["Zn", 0.2423, 0.5847, 0.8758], ["Si", 0.2434, 0.3105, 0.7937], ["Zn", 0.6608, 0.5999, 0.652], ["O", 0.4152, 0.1211, 0.8083], ["O", 0.4599, 0.8123, 0.9189], ["O", 0.3468, 0.3965, 0.7677], ["O", 0.7573, 0.2255, 0.7847], ["Si", 0.8638, 0.9011, 0.6392], ["N", 0.1549, 0.1432, 0.7796], ["Zn", 0.534, 0.8647, 0.834], ["Si", 0.4789, 0.8097, 0.9515], ["Zn", 0.1669, 0.65, 0.9415], ["Zn", 0.3243, 0.9935, 0.9474], ["O", 0.4407, 0.2463, 0.8599], ["Zn", 0.5302, 0.5399, 0.9048], ["N", 0.4781, 0.4824, 0.6298], ["Zn", 0.7703, 0.8371, 0.9311], ["Zn", 0.014, 0.6831, 0.7797], ["O", 0.7211, 0.9125, 0.6289], ["Zn", 0.406, 0.5775, 0.7526], ["Zn", 0.0053, 0.1605, 0.6666], ["Zn", 0.9273, 0.9492, 0.7156], ["O", 0.8742, 0.6379, 0.9684], ["O", 0.4074, 0.1864, 0.9608], ["Si", 0.323, 0.4831, 0.9481], ["Zn", 0.4536, 0.1477, 0.7704], ["Si", 0.6678, 0.6401, 0.7071], ["O", 0.3211, 0.2987, 0.8214], ["Si", 0.2319, 0.7937, 0.6881], ["N", 0.5159, 0.9718, 0.6239], ["O", 0.934, 0.8908, 0.9553], ["O", 0.6613, 0.9767, 0.8886], ["N", 0.341, 0.6482, 0.9612], ["Si", 0.5122, 0.3478, 0.9461], ["O", 0.1237, 0.6163, 0.6804], ["O", 0.7869, 0.0152, 0.7625], ["Si", 0.4426, 0.8817, 0.7333], ["Si", 0.9336, 0.3357, 0.8911], ["O", 0.8251, 0.7427, 0.6282], ["O", 0.9993, 0.016, 0.6221], ["O", 0.463, 0.9416, 0.9635], ["Si", 0.0974, 0.9948, 0.8673], ["Zn", 0.081, 0.4727, 0.7782], ["O", 0.5349, 0.5387, 0.727], ["O", 0.0598, 0.9484, 0.7478], ["O", 0.6364, 0.3757, 0.6195], ["O", 0.7066, 0.8656, 0.8328], ["N", 0.1523, 0.8274, 0.9578], ["O", 0.6193, 0.705, 0.6804], ["N", 0.9075, 0.1342, 0.8137], ["Si", 0.768, 0.3797, 0.7864], ["Si", 0.487, 0.3225, 0.6357], ["O", 0.3506, 0.7911, 0.8155], ["O", 0.6731, 0.2746, 0.7051], ["O", 0.0597, 0.8496, 0.8847], ["O", 0.6766, 0.0663, 0.6718], ["O", 0.151, 0.1189, 0.8896], ["Si", 0.0055, 0.2548, 0.727], ["O", 0.8512, 0.4018, 0.9104], ["O", 0.6921, 0.4254, 0.8713], ["Si", 0.8979, 0.3441, 0.6427], ["N", 0.2217, 0.8225, 0.6235], ["O", 0.916, 0.9011, 0.7993], ["N", 0.076, 0.1534, 0.7189], ["O", 0.1619, 0.3913, 0.8036], ["N", 0.982, 0.4677, 0.958], ["Zn", 0.1416, 0.2813, 0.8923], ["O", 0.3291, 0.491, 0.9143], ["Si", 0.6955, 0.1406, 0.7028], ["N", 0.1664, 0.3606, 0.9619], ["O", 0.2022, 0.3763, 0.622], ["Zn", 0.6769, 0.824, 0.7585], ["Si", 0.6489, 0.1027, 0.873], ["Zn", 0.0226, 0.3018, 0.8347], ["Si", 0.5539, 0.2951, 0.884], ["Si", 0.8567, 0.4891, 0.9383], ["O", 0.2621, 0.632, 0.7679], ["O", 0.1293, 0.863, 0.7905], ["N", 0.5118, 0.3607, 0.912], ["N", 0.3477, 0.1754, 0.6245], ["O", 0.7685, 0.7767, 0.7271], ["N", 0.919, 0.6536, 0.9208], ["N", 0.9923, 0.2714, 0.9159], ["O", 0.5745, 0.0261, 0.7219], ["Zn", 0.2832, 0.0163, 0.7103], ["Si", 0.0022, 0.3139, 0.9487], ["O", 0.8019, 0.3858, 0.6609], ["N", 0.2887, 0.8391, 0.7201], ["N", 0.2067, 0.0196, 0.8411], ["O", 0.9853, 0.2705, 0.7601], ["O", 0.7744, 0.4196, 0.8202], ["Zn", 0.2796, 0.9178, 0.8208], ["Si", 0.8526, 0.1521, 0.7814], ["Zn", 0.4876, 0.3652, 0.7449], ["N", 0.7321, 0.5543, 0.6882], ["N", 0.8096, 0.1903, 0.6243], ["N", 0.6549, 0.7386, 0.8997], ["O", 0.4819, 0.7587, 0.7272], ["Si", 0.6773, 0.0402, 0.6385], ["Si", 0.3872, 0.7608, 0.7845], ["Si", 0.1342, 0.4688, 0.6832], ["O", 0.5607, 0.0404, 0.8456], ["O", 0.6801, 0.3849, 0.9573], ["Si", 0.3339, 0.5085, 0.6364], ["O", 0.4404, 0.909, 0.7669], ["O", 0.8778, 0.1793, 0.9651], ["O", 0.5734, 0.164, 0.8941], ["N", 0.0811, 0.4056, 0.8687], ["Si", 0.9798, 0.7702, 0.9484], ["O", 0.5268, 0.3104, 0.6679], ["Si", 0.0637, 0.9641, 0.7832], ["Si", 0.5515, 0.8117, 0.8923], ["Zn", 0.7462, 0.761, 0.8623], ["O", 0.9429, 0.9634, 0.8541], ["Si", 0.0206, 0.6893, 0.8901], ["N", 0.4625, 0.4614, 0.9607], ["Si", 0.3486, 0.1745, 0.8324], ["Zn", 0.0687, 0.666, 0.6425], ["N", 0.1736, 0.9007, 0.6774], ["N", 0.3657, 0.6666, 0.6229], ["Si", 0.7951, 0.5199, 0.8465], ["N", 0.0174, 0.3368, 0.6637], ["O", 0.8532, 0.1852, 0.7117], ["O", 0.6317, 0.8311, 0.9616], ["N", 0.9244, 0.5005, 0.7724]]}, "definitions": "The barrier for holes is the channel's valence edge less the insulator's, and that for electrons is the insulator's conduction edge less the channel's. By our own rule, the glass's valence edge passes over one filled level for every 20 anions, which in oxides usually puts it 0.2 to 0.7 eV under the highest, and with nitrogen can put it further. Its conduction edge passes over up to as many empty levels that are spread over fewer than ten atoms.", "run_times": ["r²SCAN and HSE06 on the channel's crystal (4 atoms): 11 s on 16 vCPUs (Intel Xeon).", "melt, quench and vibrations of the glass with PET-MAD, 6 runs (127 atoms): 2,992 to 5,861 s each on 4 vCPUs (AMD EPYC).", "r²SCAN relaxation of the glass in the DFT code, 6 runs (127 atoms): 244 to 773 s each on 16 vCPUs (AMD EPYC, Intel Xeon).", "levels of the glass in the DFT code, once with HSE06 and twice with dielectric-dependent PBE0, 6 runs (127 atoms): 293 to 656 s each on 16 vCPUs (AMD EPYC, Intel Xeon).", "melt and quench of the insulator on the channel with PET-MAD, 10 runs (312 atoms): 905 to 1,688 s each on 16 vCPUs (AMD EPYC, Intel Xeon).", "r²SCAN relaxation of the stack in the DFT code, 10 runs (402 atoms): 441 to 1,373 s each on 16 vCPUs (AMD EPYC, Intel Xeon)."]}